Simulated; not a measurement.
{"formula": "Cs2CdZnSb2", "space_group": "Ibam", "property": "optical response and colour of a metal", "method": {"name": "r²SCAN+rVV10", "program": "dft", "known_error": "In our tests on 21 metals, its reflectance near 633 nm missed the measured one by 4 percentage points in the median, but by 19 to 28 in copper, TiN and AuAl₂, and in an earlier test by 38 in VN."}, "notes": ["The spectrum is that of independent particles, without local fields or spin–orbit coupling. The free electrons' damping isn't calculated, but taken as 0.1 eV. The transitions between bands are smeared by 0.1 eV, and their lifetimes, which would smooth peaks and dips, are left out.", "A reflectance is a flat surface's at normal incidence, and the colour is that of its mirror reflection in daylight. They and ε are means over polarisations. The film is free-standing and has that mean ε, and the sunlight is AM1.5G. The sphere is far smaller than the wavelength, and a value for a range is a mean over photon energy."], "caution": "Some of these results are doubtful; see the notes after them.", "values": {"unscreened_plasma_energy_of_free_electrons_eV": null, "polarisation_of_plasmon_and_onset": "none, as they are those of the mean ε", "lowest_plasmon_eV": null, "interband_onset_eV": null, "reflectance_percent": {"450 nm": 46, "550 nm": 40, "633 nm": 34, "650 nm": 34}, "permittivity_at_633_nm": {"ε1": 14, "ε2": 4.4}, "interband_ε2": {"0.5 eV": 0.19, "0.75 eV": 0.84, "1 eV": 0.98, "1.25 eV": 1.1, "1.5 eV": 2.9, "2 eV": 4.5, "3 eV": 13, "5 eV": 6.0}, "colour_CIELAB": {"L*": 69, "a*": -4, "b*": -7, "C*": 8}, "sunlight_absorbed_by_an_opaque_piece_percent": 66, "daylight_through_a_10_nm_film_percent": 38, "width_of_hyperbolic_range_eV": 0.2, "absorption_of_a_small_sphere_in_water_um2_per_um3": {"400 to 700 nm": 7.6, "700 to 1350 nm": 1.3}, "mean_interband_ε2_from_800_to_2500_nm": 1.1}, "structure": {"cell": {"a": 6.823, "b": 17.633, "c": 6.802}, "sites": [["Cs", "8j", 0.2404, 0.1753, 0], ["Cd", "4a", 0, 0, 0.25], ["Zn", "4b", 0.5, 0, 0.25], ["Sb", "8j", 0.231, 0.4107, 0]], "relaxed_in": "r²SCAN+rVV10", "starting_structure": "a calculated one from the Alexandria database"}, "ground_state": {"method": "r²SCAN+rVV10", "program": "dft", "energy_above_hull_meV_per_atom": 27, "magnetic_order": "none"}, "notes_on_the_results": {"notes": ["In this method it is a semimetal, whose few free carriers depend on how the Fermi level is smeared. Their plasma energy comes out about 1.5 eV (1.8 along a, 0.2 along b and 1.8 along c), which is too rough to count as a value, and the plasmon gets none either.", "Up to 8 eV, the mean ε₂ of the transitions between bands has a local peak of 17 at 2.6 eV. It is already over 1 at 0.3 eV, the lowest energy that is looked at, so no onset is given. But it falls under 1 higher up. Counting only energies below 5 eV, it stays there longest from 0.31 eV, and that stretch ends at 0.81 eV.", "At 633 nm, depending on the polarisation, it reflects 36% along a, 31% along b and 36% along c, a contrast of 5 points.", "Between 0.5 and 5 eV, a small sphere of it in water absorbs with its most prominent peak at 0.50 eV, where its cross-section for each volume is 12 μm² per μm³ and ε is −3.1 + 2.8i for the polarisation that absorbs most. By 5 eV that cross-section has risen further, to 88. The sphere's plasmon needs ε₁ near −3.5 and a small ε₂.", "From 0.3 eV, the lowest energy that is looked at, to 0.50 eV the crystal is hyperbolic: ε₁ is negative for one polarisation and positive for another, and in both larger in size than ε₂. The loss matters least at 0.33 eV, where ε is −22 + 9.2i along a, 8.3 + 0.24i along b and −23 + 9.5i along c. Its upper end is set by the negative ε₁, and just beyond it ε is −2.5 + 2.6i along c.", "The remaining notes are on the crystal's structure and ground state.", "The ground state's bands, in r²SCAN+rVV10, touch or overlap only slightly, and that functional can close a real gap.", "Spin–orbit coupling takes the ground state's density of states at the Fermi level from 0.12 to 0.08 per eV per atom."]}, "run_times": {"this_property": ["r²SCAN+rVV10 single point with independent-particle optics (12 atoms, 147 k-points, 189 bands, k·p interpolation between the k-points): 30 s on 16 vCPUs (AMD EPYC)."]}}